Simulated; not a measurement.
{"formula": "Cs2AgVS4", "space_group": "Fddd", "property": "relaxed structure and ground state", "method": {"name": "PBE", "program": "VASP 6.6.1", "in_general": "The crystal is relaxed with density functional theory in VASP, a plane-wave PAW code, using PBE, a GGA functional, with spin. DFT starts from a learned potential's guess (PET-MAD or PET-OMat) where that lies near the starting structure, and from the starting structure too where the guess goes far. A few collinear magnetic orders are tried wherever a moment survives, and the relaxation keeps the starting symmetry unless such an order lowers it. All this is at 0 K, for perfectly ordered crystals, without zero-point energy, spin–orbit coupling, a Hubbard U or long-range dispersion forces. VASP gives the energies, forces and stresses, and our own optimiser moves the atoms and the cell, with the stress corrected for the finite cutoff."}, "structure": {"origin_choice": 2, "cell": {"a": 5.858, "b": 14.371, "c": 24.885}, "sites": [["Cs", "16g", 0.125, 0.125, 0.4471], ["Ag", "8a", 0.125, 0.125, 0.125], ["V", "8b", 0.125, 0.125, 0.625], ["S", "32h", 0.0782, 0.2843, 0.9266]], "relaxed_in": "PBE", "starting_structure": "a measured one from the Crystallography Open Database", "before_relaxation": {"space_group": "Fddd", "origin_choice": 2, "cell": {"a": 5.846, "b": 13.943, "c": 24.241}, "sites": [["Cs", "16g", 0.125, 0.125, 0.446], ["Ag", "8a", 0.125, 0.125, 0.125], ["V", "8b", 0.125, 0.125, 0.625], ["S", "32h", 0.0788, 0.2821, 0.9278]]}}, "values": {"volume_Å3_per_atom": 32.74, "density_g_per_cm3": 3.51, "formation_energy_eV_per_atom": -1.01, "band_gap_eV": 1.4, "least_direct_gap_eV": 1.56, "magnetic_order": "none"}, "measured": ["Measured at an unlisted temperature: a = 5.846 Å, b = 13.943 Å and c = 24.241 Å (Tillinski et al., Zeitschrift für anorganische und allgemeine Chemie, 1998; COD 1509287). The relaxed volume is 6.0% larger. In the measured cell, the relaxed fractional coordinates put every atom within 0.05 Å of its measured place."], "notes_on_the_results": {"notes": ["Relaxed Cs₂AgVS₄: space group Fddd, 16 atoms in the primitive cell, 32.74 Å³ per atom, 3.51 g/cm³", "Neighbours: Cs has 8 S at 3.54 to 3.97 Å. Ag has 4 S at 2.52 Å and 2 V at 2.93 Å [AgS₄ tetrahedron, angles 93 to 119°]. V has 4 S at 2.18 Å and 2 Ag at 2.93 Å [VS₄ tetrahedron, angles 107 to 114°]. S has 1 V at 2.18 Å, 1 Ag at 2.52 Å (V–S–Ag 77°) and 4 Cs at 3.54 to 3.97 Å.", "Formation energy: −1.010 eV per atom, from bcc Cs (space group Im-3m), fcc Ag (space group Fm-3m), bcc V (space group Im-3m) and orthorhombic S₈ (space group Fddd).", "Magnetism: no moments survive from a start with parallel spins.", "Band gap (PBE): 1.40 eV, indirect, from a point near k = (0.51, 0, 0.05) to Γ. The least direct gap is 1.56 eV, at a point near k = (0.49, 0, 0.05). Here k is in the reciprocal axes of the conventional cell."]}, "run_times": {"this_calculation": ["VASP, PBE single point, 2 runs (16 atoms): 47 s (15 k-points, spin-polarised, light settings) and 80 s (48 k-points) on 32 vCPUs.", "The learned potential PET-OMat, finite-difference Hessian to precondition DFT's relaxation (16 atoms): 10 s on 4 vCPUs (AMD EPYC).", "VASP, PBE relaxation (16 atoms, 15 k-points, 3 steps): 2.4 min on 32 vCPUs (AMD EPYC).", "VASP, PBE single point with band energies (16 atoms, 20 k-points, bands at 130 k-points): 5.8 min on 32 vCPUs (AMD EPYC).", "Together these used 5.5 vCPU-hours."]}}